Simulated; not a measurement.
{"formula": "Ti4CoGa3", "space_group": "P4/mmm", "property": "electric field gradients and quadrupole couplings", "method": {"name": "r²SCAN", "program": "dft", "known_error": "In our tests on 74 crystals, none a known magnet or with a U, 83 quadrupole couplings lay typically 10% from the measured ones, but small ones can be far off, and in four salts with nearly degenerate d orbitals Fe's Mössbauer splittings were mostly 1.6 to 3 times too large."}, "notes": ["The gradients are for atoms at rest. Vzz is the tensor's principal value of largest size. A coupling is the size of eQVzz/h, for the isotope's tabulated quadrupole moment Q (Stone, IAEA, INDC(NDS)-0833, 2021). A site's number counts its element's sites in the structure's order.", "The gradients are those of the magnetic state, whose order, uneven filling of the orbitals or slight distortion can give a site a gradient or an asymmetry that the structure's symmetry forbids. Where it makes a site's atoms differ, the largest is given. An NQR line leaves out the hyperfine field of that order, which would split it.", "The remaining notes are on the crystal's structure and ground state.", "r²SCAN puts the magnetic metals Cr, Fe and Co too low in energy beside many of their compounds, so one that has been made can seem unstable, most of all where that element is among its competing phases.", "r²SCAN can give a metal moments that are too large, or that the real one lacks, and can choose the wrong order."], "caution": "Some of these results are doubtful; see the notes after them.", "structure": {"cell": {"a": 2.827, "c": 14.941}, "sites": [["Ti", "2g", 0, 0, 0.1075], ["Ti", "2g", 0, 0, 0.3684], ["Co", "1c", 0.5, 0.5, 0], ["Ga", "1d", 0.5, 0.5, 0.5], ["Ga", "2h", 0.5, 0.5, 0.239]], "relaxed_in": "r²SCAN", "starting_structure": "a calculated one from the Alexandria database"}, "values": {"sites": {"Ti1": {"Vzz_1e21_V_per_m2": 1.24, "asymmetry": 0.0, "isotope": "49Ti", "quadrupole_coupling_size_MHz": 7.4, "highest_NQR_line_MHz": 1.58}, "Ti2": {"Vzz_1e21_V_per_m2": 2.97, "asymmetry": 0.0, "isotope": "49Ti", "quadrupole_coupling_size_MHz": 17.7, "highest_NQR_line_MHz": 3.8}, "Co": {"Vzz_1e21_V_per_m2": 0.58, "asymmetry": 0.0, "isotope": "59Co", "quadrupole_coupling_size_MHz": 5.9, "highest_NQR_line_MHz": 1.26}, "Ga1": {"Vzz_1e21_V_per_m2": -8.6, "asymmetry": 0.0, "Vzz_axis": "along c", "isotope": "69Ga", "quadrupole_coupling_size_MHz": 35.6, "highest_NQR_line_MHz": 17.8}, "Ga2": {"Vzz_1e21_V_per_m2": -7.13, "asymmetry": 0.0, "Vzz_axis": "along c", "isotope": "69Ga", "quadrupole_coupling_size_MHz": 29.5, "highest_NQR_line_MHz": 14.7}}}, "ground_state": {"method": "r²SCAN", "program": "dft", "energy_above_hull_meV_per_atom": 61, "magnetic_order": "antiferromagnetic", "kind_of_order_is_decided_in_this_method": false}, "notes_on_the_results": {"notes": ["By Löwdin's projections, Ga1's p orbital along the axis of Vzz holds 1.01 electrons, and the two across it 0.76 each on average; Ga2's p orbital along the axis of Vzz holds 1.01 electrons, and the two across it 0.78 each on average. These counts move charge from anions to cations, so they compare only between sites with like neighbours, and to about 0.03 electron. In our tests such counts followed large changes of a gradient, but not always those of about 10%.", "At Ti1, Ti2 and Co, a coarser mesh of k-points may change the gradient by up to a quarter, or by 0.04 × 10²¹ V/m² where it is small.", "The remaining notes are on the crystal's structure and ground state.", "The magnetic order is undecided, since the lowest states are too close to rank with confidence."]}, "run_times": {"this_property": ["r²SCAN single point with electric field gradients, 2 runs (16 atoms, spin-polarised): 69 s (392 k-points) and 3.0 min (968 k-points) on 16 vCPUs (AMD EPYC).", "r²SCAN single point (16 atoms, 392 k-points, spin-polarised): 74 s on 16 vCPUs (AMD EPYC).", "Together these used 87 vCPU-minutes."]}}